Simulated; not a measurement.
{"material": "amorphous Si₄₈Te₅₂", "nominal_atomic_percent": {"Si": 48.0, "Te": 52.0}, "how_its_cells_were_made": "A learned potential (a NEP) cooled 6 melts of about 100 atoms (starting temperature 1200 K) at 0.7 K/ps, under 0.3 GPa, and another, PET-MAD, annealed them. VASP, in r²SCAN+rVV10 without spin, then relaxed each glass's atoms and volume at 0 K. The melts were cooled under a load, which was chosen to bring six trial glasses near their measured densities. So fast a quench leaves more disorder than a real glass has, and the composition may really crystallise or unmix.", "cell": "Number 6 of 6. One cell's values scatter about the glass's.", "atoms_in_the_cell": {"Si": 48, "Te": 52}, "structure": {"method": "A learned potential's quench, last relaxed in r²SCAN+rVV10 by our DFT code.", "cubic_cell_side_angstrom": 14.966, "positions_angstrom": {"Si": [[11.77, 11.72, 8.82], [1.13, 1.55, 4.05], [5.38, 14.92, 13.22], [3.13, 7.94, 9.8], [11.96, 0.22, 5.5], [11.91, 0.31, 9.62], [9.56, 12.59, 8.66], [14.83, 11.29, 12.85], [13.75, 0.95, 4.1], [11.06, 13.0, 3.09], [9.58, 14.76, 9.62], [5.83, 6.94, 3.39], [12.52, 8.13, 0.37], [13.34, 12.98, 12.25], [2.03, 11.25, 11.96], [14.72, 13.84, 0.52], [3.45, 12.29, 13.5], [11.17, 7.85, 13.45], [6.13, 0.65, 9.05], [1.28, 0.53, 12.58], [4.0, 7.26, 1.97], [13.12, 13.28, 9.98], [6.98, 6.15, 6.56], [1.91, 14.77, 0.98], [10.94, 9.77, 9.87], [13.47, 2.18, 13.1], [12.27, 2.19, 11.03], [9.0, 6.94, 1.38], [0.34, 13.66, 9.24], [6.48, 6.07, 8.87], [12.81, 10.27, 1.28], [14.11, 14.86, 13.44], [11.27, 12.94, 5.44], [3.04, 14.59, 13.85], [3.49, 11.12, 0.61], [12.95, 3.31, 7.5], [14.18, 4.18, 5.68], [2.88, 13.67, 2.83], [14.58, 11.49, 0.24], [6.52, 4.73, 3.15], [5.04, 4.34, 9.7], [11.68, 9.67, 12.05], [6.36, 1.09, 11.37], [1.38, 10.74, 1.59], [8.71, 0.64, 11.66], [10.12, 6.33, 8.2], [0.63, 8.6, 2.14], [12.79, 0.96, 7.53]], "Te": [[1.14, 12.08, 3.72], [4.97, 12.45, 2.16], [2.79, 8.84, 12.13], [3.96, 5.29, 0.39], [12.06, 5.73, 12.36], [11.23, 11.92, 13.16], [8.53, 10.53, 9.75], [7.16, 3.88, 5.43], [10.68, 4.22, 6.87], [4.43, 3.48, 2.42], [13.03, 3.36, 3.59], [8.93, 14.47, 13.94], [8.61, 6.09, 10.2], [1.64, 3.53, 5.54], [4.5, 2.43, 8.16], [1.42, 8.84, 8.15], [13.72, 3.91, 9.79], [3.25, 0.31, 4.71], [6.85, 1.0, 0.05], [5.91, 3.52, 11.95], [0.94, 2.99, 13.06], [2.12, 7.33, 3.66], [12.73, 11.18, 6.54], [12.76, 14.83, 1.93], [4.68, 8.94, 0.2], [8.23, 4.54, 1.32], [8.38, 1.5, 8.19], [1.15, 2.16, 1.56], [8.77, 8.1, 14.11], [14.86, 7.21, 0.16], [2.8, 5.47, 10.31], [4.99, 7.42, 5.7], [11.39, 6.67, 2.09], [13.95, 6.66, 5.75], [10.45, 10.99, 1.76], [0.01, 14.66, 6.92], [2.16, 11.83, 9.46], [9.91, 2.88, 11.71], [9.02, 7.64, 6.36], [8.93, 14.28, 2.89], [12.11, 7.61, 9.08], [10.15, 1.47, 4.17], [1.47, 0.73, 10.11], [7.73, 8.49, 2.92], [8.85, 12.82, 6.27], [5.79, 13.31, 8.37], [12.33, 3.91, 14.6], [5.55, 8.39, 9.33], [14.12, 9.21, 11.67], [5.88, 12.44, 12.86], [0.93, 6.09, 7.72], [13.64, 9.42, 3.52]]}}, "density": {"method": "The volume that VASP's r²SCAN+rVV10 gave after the learned potential's quench.", "known_error": "It was about 4% under the measured density in 32 chalcogenide glasses and films.", "g_per_cm3": 3.95}, "thermal_conductivity": {"method": "Calculated by the harmonic theory of Allen and Feldman, in r²SCAN+rVV10 without spin, by our plane-wave PAW DFT code. That relaxed the cell's atoms again at its volume, to 0.003 eV/Å, and found its force constants by perturbation theory, at 300 eV and Γ. They were interpolated to 4×4×4 wavevectors, with the long-ranged forces of the Born charges. A mode's diffusivity sums its couplings to the others by the heat flux, and we gave that sum's delta function a Gaussian's standard deviation of 0.48 meV, which is four spacings of the lower half of the modes. The modes have Bose–Einstein statistics, and the structure is frozen at every temperature. Anharmonicity, the long free paths of sound waves, any electrons' heat and a film's interfaces are left out.", "known_error": "It usually reads low, and it failed its check on changes. For about 35 chalcogenide glasses and films at room temperature, it gave a median of about 0.75 of the measured value, and 0.6 to 1.15 for eight in ten. Most bulk selenides read about 0.7, as did Ge₂Sb₂Te₅, the best-measured film, while one laboratory's films and two Te-rich glasses mostly read high. It followed the changes among bulk Ge–Ga–Se glasses, but among like tellurides it did worse than assuming none. Other temperatures are unchecked, and many such glasses soften or crystallise below 600 K.", "at_300_k_w_per_m_k": 0.125, "along_x_y_and_z_at_300_k_w_per_m_k": [0.126, 0.121, 0.128], "by_temperature_w_per_m_k": {"100 K": 0.104, "150 K": 0.114, "200 K": 0.12, "250 K": 0.123, "300 K": 0.125, "400 K": 0.127, "500 K": 0.128, "600 K": 0.129}}, "dielectric_response": {"method": "Perturbation theory in r²SCAN+rVV10 by our DFT code, on one shifted k-point, with the ions' part from the harmonic modes at Γ. One soft mode can dominate that part in a cell.", "known_error": "These weren't checked against measurements, and defect levels in a quenched cell's gap can inflate them. In 99 chalcogenide cells the electronic constant was a median 6% above that of a method in VASP, and the static one 9%.", "electronic_dielectric_constant": 8.76, "static_dielectric_constant": 10.8, "mean_born_charges_e": {"Si": 0.96, "Te": -0.88}}, "run_times": ["r²SCAN+rVV10 relaxation, perturbation theory with a field and Allen–Feldman sums in our DFT code (100 atoms): 675 s on 16 vCPUs (AMD EPYC)."]}